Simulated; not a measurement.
{"formula": "Rb3PtO2", "space_group": "Pnnm", "property": "magnetic ordering temperature, exchange couplings and magnons", "method": {"name": "r²SCAN+rVV10 fit to collinear orders' energies, with a classical Monte Carlo", "program": "The DFT code and UppASD 6.0.2", "known_error": "On insulators in our tests, it came within a quarter of the measured ordering temperature for 8 of 17, and was mostly too high."}, "notes": ["These values belong to the calculated collinear order, which may well not be the real one, and another order would have others.", "The couplings are from the energies of collinear orders, with the relaxed crystal held. 11 runs were made, in cells of up to 24 atoms. The k-meshes have 32 to 60 points.", "The Curie–Weiss temperature is much rougher than an ordering temperature, and can have the wrong sign where couplings compete.", "A coupling's neighbours are the number of such pairs that an atom of its first site has, on average.", "With the same couplings, quantum spins S would have mean-field and Curie–Weiss temperatures (S + 1)/S times as large as these classical ones.", "The values leave out spin–orbit coupling.", "The remaining notes are on the crystal's structure and ground state.", "Without a U, the gap in r²SCAN+rVV10 of a compound with moments on an open d shell can be several times too narrow.", "The magnetic orders were compared without spin–orbit coupling, which is strong on Pt, and can change which is lowest.", "r²SCAN+rVV10 can choose the wrong magnetic order, or give one to a crystal that really has none."], "caution": "Some of these results are doubtful; see the notes after them.", "values": {"neel_temperature_K": 1.4, "mean_field_temperature_K": 3.8, "curie_weiss_temperature_K": -0.82, "model_keeps_the_order": true, "magnon_bandwidth_meV": 2.1, "fastest_magnon_speed_km_per_s": 1.2, "mean_spins_with_what_they_induce_μB": {"Pt": 1.0}, "chief_couplings": [{"pair": "Pt–Pt", "distance_Å": 4.54, "neighbours": 2, "spins": "opposed", "J_meV": -0.41}, {"pair": "Pt–Pt", "distance_Å": 5.99, "neighbours": 2, "spins": "opposed", "J_meV": 0.1}, {"pair": "Pt–Pt", "distance_Å": 6.57, "neighbours": 8, "spins": "half opposed", "J_meV": 0.01}, {"pair": "Pt–Pt", "distance_Å": 7.52, "neighbours": 4, "spins": "parallel", "J_meV": 0.09}]}, "structure": {"cell": {"a": 5.991, "b": 10.77, "c": 4.542}, "sites": [["Rb", "2a", 0, 0, 0], ["Rb", "4g", 0.3948, 0.234, 0], ["Pt", "2c", 0, 0.5, 0], ["O", "4g", 0.2522, 0.6126, 0]], "relaxed_in": "r²SCAN+rVV10", "starting_structure": "a calculated one from the Open Quantum Materials Database"}, "ground_state": {"method": "r²SCAN+rVV10", "program": "dft", "energy_above_hull_meV_per_atom": 0, "magnetic_order": "antiferromagnetic", "kind_of_order_is_decided_in_this_method": false}, "notes_on_the_results": {"notes": ["They are fitted to E = −Σ J e·e over pairs of unit vectors, so a positive J favours parallel spins. There are 4 couplings, out to 7.5 Å, which take in those of longer bonds. The fit misses the energies by 0.00 meV per spin, where those energies span 1.2 meV per spin.", "All of one atom's couplings add up to: Pt +0.99 meV. In such a sum each counts as positive where it favours this order. In the model, parallel spins lie 0.60 meV per spin above this order, with the structure held.", "In the model this order is stable against every small turn, so no spiral, canting or other order lies lower.", "In one direction its order has next to no stiffness, since its layers or chains are hardly coupled or since couplings cancel, and a lone layer or chain of such spins never quite orders. So the Monte Carlo's figure is only an estimate: the temperature at which the order spreads across the finite sample that was simulated, or across one of its layers. Whether and where the real crystal orders would depend on its anisotropy and on quantum fluctuations, which are left out.", "The magnons are from linear spin-wave theory without anisotropy. The long waves' speed in the slowest direction couldn't be settled.", "The remaining notes are on the crystal's structure and ground state.", "The magnetic order is undecided, since the lowest states are too close to rank with confidence.", "The gap depends on the order: in r²SCAN+rVV10 and on the same k-points, another state, with a net moment of 1.0 μB per formula unit, has a gap that is 0.12 eV narrower."]}, "run_times": {"this_property": ["r²SCAN+rVV10 single point, 10 runs (spin-polarised): from 9 s to 25 s (both of those: 24 atoms, 36 k-points) on 16 vCPUs, summing to 2.7 min.", "r²SCAN+rVV10 single point (12 atoms, 60 k-points, spin-polarised): 29 s on 4 vCPUs (Intel Xeon).", "UppASD, classical Heisenberg Monte Carlo temperature scan with the model's ground state and spin waves (4 spins and 32 couplings per cell, supercells of some thousands of spins): 25 s on 16 vCPUs (Intel Xeon).", "Together these used 52 vCPU-minutes."]}}